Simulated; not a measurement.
{"material": "amorphous Nd₀.₈B₀.₂O₁.₂₉N₀.₁₄ on Ge", "family": "amorphous insulators on silicon, germanium and other cubic channels", "design": {"channel": "Ge", "host": "Nd", "guest": "B", "share": 0.2, "nitrogen": 0.1}, "what": "one periodic stack of amorphous Nd₀.₈B₀.₂O₁.₂₉N₀.₁₄ and Ge(001), with two interfaces", "formula": "Nd40B10Ge88N8O79", "method": "A stack is periodic, with two abrupt interfaces on Ge(001), and has no native oxide, interlayer, hydrogen or fixed charge. The insulator has just enough extra anions to take the electrons of the faces' cut bonds. The insulator was melted and quenched between the faces by the learned potential PET-MAD, with every mass set to 25 u, under restraints that keep the channel whole, its back bonds free of anions, the anions apart and the film unpolarised. Then r²SCAN relaxed it for up to about eight steps at one k-point, with the channel's inner planes held, and lined up the two sides by the potentials at their atoms. The insulator's edges are medians over 6 cells of the glass alone, which PET-MAD quenched and r²SCAN relaxed. They are from PBE0 with 1/ε∞ of exact exchange, in one snapshot of PET-MAD's zero-point and 300 K vibrations. The channel's edges are HSE06's at r²SCAN's lattice, with the valence edge raised as spin–orbit coupling raises r²SCAN's. The code is our DFT code, but for the channel's lattice and spin–orbit shift and the glass's ε∞, which are VASP's.", "check_against_measurements": {"summary": "This method failed its check, against internal photoemission from one group on 12 channels and photoemission from seven groups on silicon. Between channels, a change in the insulator's conduction edge over the channel's valence edge was 0.68 eV off (root mean square), where 0.5 was allowed and predicting no change gives 0.70. A change of insulator was 0.69 eV off for electrons, against 0.64, and 0.87 for holes, against 0.92. Without silica, both were about twice as far off as predicting no change. Against internal photoemission, the conduction edges of insulators other than silica lay 0.5 eV too low on silicon, on average, and 0.5 eV too high on germanium. Barriers for holes were 0.7 eV too high on average, and Al₂O₃'s and HfO₂'s on silicon 0.9 to 2.3 eV too high. Nine of the alloy channels weren't compared, SiGe among them. The channel's gap, which the barrier for electrons subtracts, is unchecked, as are the density, the permittivity and the bonds.", "properties": {}}, "known_limit": "Where our DFT code holds a lanthanide's 4f shell in the core, it uses pslibrary's PAW files with an added f projector. That projector was set by agreement with VASP, so a repeat in VASP isn't wholly independent.", "caveats": ["The potential feels no long-range field, and it sets where the ions near the interface end up, and so the interface's dipole. Melting eight pairs again in r²SCAN moved their mean barriers by up to 0.7 eV, and the standard errors leave that out.", "A stack has a gap if r²SCAN gives it over 0.3 eV at its one k-point. The others are averaged in, and the mean is unsound if they are the majority.", "The learned potential treated Nd as La. DFT has Nd with its 4f shell in the core, so the edges leave out any 4f levels.", "By our own rule, a cell is partly crystallised if its cations' strongest Bragg peak is over half a perfect crystal's. Glassy ones have 0.15 to 0.4 of it, and some lie between.", "The hybrid's gaps of these glasses can miss those of real films by about 2 eV either way. Silica's is 9.9 eV against a measured 8.9 (Afanas'ev and Stesmans, 2000)."], "this_stack": {"electron_barrier_ev": null, "hole_barrier_ev": null, "r2scan_gap_at_one_k_point_ev": 0.225}, "mean_of_all_stacks": {"electron_barrier_ev": null, "hole_barrier_ev": null, "percent_with_a_gap": 40.0}, "partly_crystallised": false, "strongest_bragg_peak_of_the_cations": 0.26, "mean_atom_of_the_channel_faces": {"bonds_to_insulator_anions": 1.875, "bonds_to_insulator_cations": 0.0, "bonds_along_the_face": 0.0, "share_with_under_four_bonds": 0.125}, "largest_force_left_ev_angstrom": 0.238, "quench_ps": 13.8, "structure_from_learned_potential": {"lattice_angstrom": [[11.361, 0.0, 0.0], [0.0, 11.361, 0.0], [0.0, 0.0, 33.987]], "sites_fractional": [["Ge", 0.0077, 0.0043, 0.4068], ["Ge", 0.2997, 0.2876, 0.4217], ["Ge", 0.9877, 0.4799, 0.4186], ["Ge", 0.269, 0.7968, 0.4278], ["Ge", 0.4855, 0.0008, 0.429], ["Ge", 0.7731, 0.2743, 0.4151], ["Ge", 0.4973, 0.5059, 0.4105], ["Ge", 0.7134, 0.7093, 0.4197], ["Ge", 0.1358, 0.3734, 0.3791], ["Ge", 0.3855, 0.1289, 0.3779], ["Ge", 0.1356, 0.8688, 0.3743], ["Ge", 0.3658, 0.6447, 0.3789], ["Ge", 0.6289, 0.3794, 0.3724], ["Ge", 0.8727, 0.1306, 0.3727], ["Ge", 0.6114, 0.8763, 0.3827], ["Ge", 0.8715, 0.6208, 0.3776], ["Ge", 0.0083, 0.2548, 0.3344], ["Ge", 0.2553, 0.007, 0.3348], ["Ge", 0.998, 0.7467, 0.3353], ["Ge", 0.2499, 0.506, 0.3364], ["Ge", 0.5026, 0.2494, 0.3336], ["Ge", 0.7431, 0.9932, 0.3366], ["Ge", 0.4998, 0.7543, 0.3354], ["Ge", 0.7547, 0.5026, 0.3327], ["Ge", 0.125, 0.125, 0.2925], ["Ge", 0.375, 0.375, 0.2925], ["Ge", 0.125, 0.625, 0.2925], ["Ge", 0.375, 0.875, 0.2925], ["Ge", 0.625, 0.125, 0.2925], ["Ge", 0.875, 0.375, 0.2925], ["Ge", 0.625, 0.625, 0.2925], ["Ge", 0.875, 0.875, 0.2925], ["Ge", 0.0, 0.0, 0.2507], ["Ge", 0.25, 0.25, 0.2507], ["Ge", 0.0, 0.5, 0.2507], ["Ge", 0.25, 0.75, 0.2507], ["Ge", 0.5, 0.0, 0.2507], ["Ge", 0.75, 0.25, 0.2507], ["Ge", 0.5, 0.5, 0.2507], ["Ge", 0.75, 0.75, 0.2507], ["Ge", 0.125, 0.375, 0.2089], ["Ge", 0.375, 0.125, 0.2089], ["Ge", 0.125, 0.875, 0.2089], ["Ge", 0.375, 0.625, 0.2089], ["Ge", 0.625, 0.375, 0.2089], ["Ge", 0.875, 0.125, 0.2089], ["Ge", 0.625, 0.875, 0.2089], ["Ge", 0.875, 0.625, 0.2089], ["Ge", 0.0, 0.25, 0.1671], ["Ge", 0.25, 0.0, 0.1671], ["Ge", 0.0, 0.75, 0.1671], ["Ge", 0.25, 0.5, 0.1671], ["Ge", 0.5, 0.25, 0.1671], ["Ge", 0.75, 0.0, 0.1671], ["Ge", 0.5, 0.75, 0.1671], ["Ge", 0.75, 0.5, 0.1671], ["Ge", 0.125, 0.125, 0.1253], ["Ge", 0.375, 0.375, 0.1253], ["Ge", 0.125, 0.625, 0.1253], ["Ge", 0.375, 0.875, 0.1253], ["Ge", 0.625, 0.125, 0.1253], ["Ge", 0.875, 0.375, 0.1253], ["Ge", 0.625, 0.625, 0.1253], ["Ge", 0.875, 0.875, 0.1253], ["Ge", 0.0042, 0.9964, 0.0805], ["Ge", 0.2534, 0.2465, 0.0809], ["Ge", 0.0088, 0.4915, 0.0838], ["Ge", 0.256, 0.7445, 0.0834], ["Ge", 0.5096, 0.9904, 0.0833], ["Ge", 0.7559, 0.2443, 0.0828], ["Ge", 0.5024, 0.4966, 0.0817], ["Ge", 0.7542, 0.747, 0.0811], ["Ge", 0.1265, 0.3704, 0.0372], ["Ge", 0.3832, 0.11, 0.042], ["Ge", 0.1379, 0.8681, 0.0405], ["Ge", 0.3759, 0.6202, 0.039], ["Ge", 0.635, 0.3716, 0.0407], ["Ge", 0.878, 0.1215, 0.0378], ["Ge", 0.6371, 0.8763, 0.0366], ["Ge", 0.8883, 0.617, 0.0429], ["Ge", 0.9847, 0.258, 0.9937], ["Ge", 0.2851, 0.9661, 0.9973], ["Ge", 0.0298, 0.7225, 0.0017], ["Ge", 0.2334, 0.5161, 0.994], ["Ge", 0.5323, 0.2137, 0.0035], ["Ge", 0.7471, 0.016, 0.9898], ["Ge", 0.4899, 0.7621, 0.9989], ["Ge", 0.7837, 0.4796, 0.9999], ["Nd", 0.34, 0.9805, 0.6231], ["O", 0.2903, 0.4591, 0.9487], ["O", 0.13, 0.7843, 0.8278], ["Nd", 0.2986, 0.463, 0.8633], ["O", 0.8599, 0.4049, 0.8576], ["N", 0.6749, 0.8264, 0.5817], ["O", 0.3339, 0.2479, 0.8871], ["B", 0.6022, 0.7764, 0.557], ["O", 0.2177, 0.8126, 0.8928], ["Nd", 0.7462, 0.651, 0.6214], ["O", 0.9647, 0.9544, 0.7114], ["Nd", 0.3574, 0.0503, 0.7226], ["B", 0.4023, 0.1461, 0.5529], ["O", 0.0566, 0.3298, 0.7348], ["O", 0.4397, 0.3782, 0.6866], ["O", 0.7213, 0.2057, 0.4579], ["B", 0.5655, 0.7517, 0.7089], ["O", 0.8165, 0.1754, 0.5613], ["O", 0.0812, 0.2373, 0.8443], ["Nd", 0.6626, 0.0569, 0.5883], ["O", 0.078, 0.1238, 0.536], ["Nd", 0.1806, 0.4218, 0.5033], ["Nd", 0.8957, 0.1312, 0.5048], ["O", 0.6112, 0.5925, 0.4374], ["O", 0.801, 0.9733, 0.9439], ["O", 0.2393, 0.3497, 0.7038], ["Nd", 0.9541, 0.3495, 0.7998], ["O", 0.5422, 0.7183, 0.531], ["B", 0.8879, 0.6098, 0.746], ["Nd", 0.7687, 0.91, 0.6835], ["O", 0.7806, 0.305, 0.6773], ["O", 0.4566, 0.7099, 0.72], ["O", 0.6312, 0.8213, 0.734], ["N", 0.2677, 0.2294, 0.4699], ["O", 0.6118, 0.7307, 0.6719], ["O", 0.5162, 0.1584, 0.5392], ["Nd", 0.5278, 0.2588, 0.4791], ["Nd", 0.6602, 0.4704, 0.8464], ["B", 0.169, 0.2868, 0.7308], ["Nd", 0.6819, 0.1496, 0.7796], ["B", 0.2101, 0.76, 0.8568], ["O", 0.6309, 0.9617, 0.811], ["O", 0.9529, 0.0945, 0.8765], ["O", 0.7259, 0.0858, 0.7142], ["O", 0.287, 0.9728, 0.7781], ["B", 0.0528, 0.1252, 0.8557], ["O", 0.8888, 0.171, 0.7742], ["Nd", 0.4765, 0.4182, 0.7613], ["Nd", 0.9191, 0.1722, 0.6988], ["O", 0.7292, 0.5474, 0.9572], ["Nd", 0.2405, 0.2389, 0.9459], ["N", 0.034, 0.2136, 0.9465], ["N", 0.0172, 0.2891, 0.6445], ["O", 0.5775, 0.4161, 0.5123], ["O", 0.8974, 0.6409, 0.5386], ["O", 0.1286, 0.0344, 0.8468], ["Nd", 0.9485, 0.667, 0.8375], ["Nd", 0.8511, 0.2705, 0.9055], ["B", 0.1855, 0.5234, 0.7872], ["O", 0.5386, 0.0337, 0.6439], ["O", 0.103, 0.7946, 0.5527], ["O", 0.3415, 0.1982, 0.668], ["O", 0.883, 0.3698, 0.4366], ["Nd", 0.3143, 0.7622, 0.7767], ["N", 0.3584, 0.9167, 0.4463], ["Nd", 0.2161, 0.0468, 0.4936], ["O", 0.134, 0.7914, 0.7459], ["Nd", 0.1403, 0.2205, 0.5957], ["O", 0.2313, 0.0297, 0.9537], ["O", 0.3462, 0.2415, 0.5694], ["O", 0.0482, 0.5307, 0.4624], ["Nd", 0.9748, 0.7774, 0.496], ["O", 0.2979, 0.6775, 0.8473], ["Nd", 0.5192, 0.3982, 0.5801], ["O", 0.4697, 0.8405, 0.8252], ["O", 0.9313, 0.6359, 0.7122], ["Nd", 0.8334, 0.3341, 0.6096], ["Nd", 0.5258, 0.4741, 0.947], ["Nd", 0.5393, 0.1652, 0.9011], ["O", 0.0309, 0.0163, 0.4569], ["O", 0.7863, 0.7289, 0.4645], ["O", 0.0745, 0.3953, 0.5572], ["O", 0.9143, 0.7944, 0.6352], ["O", 0.872, 0.8441, 0.8052], ["O", 0.9139, 0.5266, 0.627], ["Nd", 0.5962, 0.2137, 0.6772], ["Nd", 0.7852, 0.9627, 0.8618], ["O", 0.3897, 0.865, 0.9753], ["Nd", 0.0571, 0.9328, 0.9181], ["O", 0.8178, 0.0379, 0.6336], ["O", 0.3525, 0.7935, 0.5999], ["O", 0.2891, 0.8908, 0.6812], ["O", 0.2458, 0.5728, 0.5405], ["Nd", 0.0471, 0.4674, 0.6774], ["O", 0.6318, 0.1213, 0.9739], ["O", 0.4644, 0.0479, 0.8439], ["O", 0.8665, 0.3618, 0.9778], ["O", 0.2105, 0.1911, 0.7501], ["O", 0.6275, 0.8588, 0.8933], ["O", 0.5374, 0.6949, 0.9546], ["O", 0.1337, 0.0182, 0.6193], ["O", 0.4957, 0.5589, 0.6156], ["O", 0.1858, 0.7714, 0.4712], ["O", 0.4548, 0.2686, 0.9621], ["Nd", 0.9667, 0.9421, 0.5901], ["O", 0.3657, 0.3558, 0.8136], ["O", 0.6282, 0.3488, 0.9058], ["O", 0.4743, 0.5497, 0.8879], ["O", 0.7502, 0.6543, 0.8612], ["O", 0.1641, 0.6192, 0.648], ["O", 0.6298, 0.261, 0.6114], ["O", 0.9606, 0.7918, 0.9626], ["O", 0.6484, 0.3453, 0.7916], ["B", 0.519, 0.9516, 0.8271], ["Nd", 0.0392, 0.9364, 0.7798], ["Nd", 0.089, 0.8097, 0.6815], ["Nd", 0.6682, 0.742, 0.7966], ["B", 0.3438, 0.3071, 0.685], ["Nd", 0.7642, 0.7436, 0.9283], ["O", 0.7104, 0.4986, 0.577], ["N", 0.4073, 0.4025, 0.4384], ["Nd", 0.4431, 0.7683, 0.8938], ["Nd", 0.2892, 0.1552, 0.8212], ["O", 0.4986, 0.1847, 0.7443], ["O", 0.9197, 0.8185, 0.8867], ["Nd", 0.0566, 0.6008, 0.5822], ["O", 0.3476, 0.0365, 0.5499], ["O", 0.129, 0.6221, 0.9771], ["O", 0.8902, 0.9422, 0.5248], ["O", 0.5489, 0.5795, 0.7975], ["N", 0.8436, 0.5802, 0.7804], ["Nd", 0.7129, 0.5738, 0.5131], ["N", 0.1125, 0.4993, 0.816], ["Nd", 0.3097, 0.7536, 0.5361], ["O", 0.2647, 0.5496, 0.7616], ["O", 0.712, 0.1517, 0.868], ["Nd", 0.3813, 0.6612, 0.6523]]}, "structure_after_r2scan": {"lattice_angstrom": [[11.361, 0.0, 0.0], [0.0, 11.361, 0.0], [0.0, 0.0, 33.987]], "sites_fractional": [["Ge", 0.0067, 0.0158, 0.4067], ["Ge", 0.3079, 0.2858, 0.4267], ["Ge", 0.9945, 0.4639, 0.4251], ["Ge", 0.2578, 0.7997, 0.4311], ["Ge", 0.4782, 0.9979, 0.4387], ["Ge", 0.7672, 0.2693, 0.4186], ["Ge", 0.502, 0.5065, 0.4118], ["Ge", 0.7178, 0.7058, 0.424], ["Ge", 0.1393, 0.368, 0.3793], ["Ge", 0.3892, 0.1232, 0.3787], ["Ge", 0.1337, 0.8733, 0.3757], ["Ge", 0.3649, 0.6447, 0.3817], ["Ge", 0.6308, 0.3793, 0.3736], ["Ge", 0.8627, 0.1313, 0.3728], ["Ge", 0.606, 0.878, 0.3838], ["Ge", 0.8793, 0.6148, 0.3807], ["Ge", 0.0061, 0.2526, 0.335], ["Ge", 0.2563, 0.0082, 0.3353], ["Ge", 0.9982, 0.7469, 0.3365], ["Ge", 0.2518, 0.5061, 0.3373], ["Ge", 0.5024, 0.2493, 0.3345], ["Ge", 0.7394, 0.9897, 0.3363], ["Ge", 0.4982, 0.7524, 0.3365], ["Ge", 0.7575, 0.5026, 0.334], ["Ge", 0.125, 0.125, 0.2925], ["Ge", 0.375, 0.375, 0.2925], ["Ge", 0.125, 0.625, 0.2925], ["Ge", 0.375, 0.875, 0.2925], ["Ge", 0.625, 0.125, 0.2925], ["Ge", 0.875, 0.375, 0.2925], ["Ge", 0.625, 0.625, 0.2925], ["Ge", 0.875, 0.875, 0.2925], ["Ge", 0.0, 0.0, 0.2507], ["Ge", 0.25, 0.25, 0.2507], ["Ge", 0.0, 0.5, 0.2507], ["Ge", 0.25, 0.75, 0.2507], ["Ge", 0.5, 0.0, 0.2507], ["Ge", 0.75, 0.25, 0.2507], ["Ge", 0.5, 0.5, 0.2507], ["Ge", 0.75, 0.75, 0.2507], ["Ge", 0.125, 0.375, 0.2089], ["Ge", 0.375, 0.125, 0.2089], ["Ge", 0.125, 0.875, 0.2089], ["Ge", 0.375, 0.625, 0.2089], ["Ge", 0.625, 0.375, 0.2089], ["Ge", 0.875, 0.125, 0.2089], ["Ge", 0.625, 0.875, 0.2089], ["Ge", 0.875, 0.625, 0.2089], ["Ge", 0.0, 0.25, 0.1671], ["Ge", 0.25, 0.0, 0.1671], ["Ge", 0.0, 0.75, 0.1671], ["Ge", 0.25, 0.5, 0.1671], ["Ge", 0.5, 0.25, 0.1671], ["Ge", 0.75, 0.0, 0.1671], ["Ge", 0.5, 0.75, 0.1671], ["Ge", 0.75, 0.5, 0.1671], ["Ge", 0.125, 0.125, 0.1253], ["Ge", 0.375, 0.375, 0.1253], ["Ge", 0.125, 0.625, 0.1253], ["Ge", 0.375, 0.875, 0.1253], ["Ge", 0.625, 0.125, 0.1253], ["Ge", 0.875, 0.375, 0.1253], ["Ge", 0.625, 0.625, 0.1253], ["Ge", 0.875, 0.875, 0.1253], ["Ge", 0.9977, 0.0024, 0.0808], ["Ge", 0.2484, 0.2505, 0.082], ["Ge", 0.0025, 0.4973, 0.0842], ["Ge", 0.2516, 0.7485, 0.0839], ["Ge", 0.5033, 0.9944, 0.0834], ["Ge", 0.7527, 0.2469, 0.0825], ["Ge", 0.4981, 0.5001, 0.0824], ["Ge", 0.7498, 0.75, 0.0814], ["Ge", 0.1179, 0.3729, 0.0391], ["Ge", 0.3735, 0.1157, 0.0429], ["Ge", 0.1272, 0.8708, 0.042], ["Ge", 0.3707, 0.6236, 0.0397], ["Ge", 0.6247, 0.373, 0.0417], ["Ge", 0.874, 0.1289, 0.0357], ["Ge", 0.6246, 0.8748, 0.0372], ["Ge", 0.8803, 0.6208, 0.0422], ["Ge", 0.9752, 0.2762, 0.9916], ["Ge", 0.2668, 0.9769, 0.9995], ["Ge", 0.0226, 0.7277, 0.0011], ["Ge", 0.2259, 0.5163, 0.9977], ["Ge", 0.5177, 0.2209, 0.0032], ["Ge", 0.729, 0.0193, 0.9931], ["Ge", 0.4736, 0.7677, 0.997], ["Ge", 0.7646, 0.4859, 0.0012], ["Nd", 0.3055, 0.9749, 0.62], ["O", 0.2845, 0.455, 0.954], ["O", 0.0995, 0.8096, 0.845], ["Nd", 0.2818, 0.4672, 0.8583], ["O", 0.8419, 0.4157, 0.8593], ["N", 0.6772, 0.8555, 0.5797], ["O", 0.3266, 0.2699, 0.8834], ["B", 0.6029, 0.7995, 0.5569], ["O", 0.2413, 0.8123, 0.8962], ["Nd", 0.7479, 0.6739, 0.6222], ["O", 0.9511, 0.9644, 0.719], ["Nd", 0.3085, 0.069, 0.7185], ["B", 0.3729, 0.1825, 0.5558], ["O", 0.0325, 0.3534, 0.7393], ["O", 0.4228, 0.3677, 0.6956], ["O", 0.7181, 0.2058, 0.4631], ["B", 0.5576, 0.7464, 0.7072], ["O", 0.8165, 0.1576, 0.5695], ["O", 0.0682, 0.2442, 0.8419], ["Nd", 0.6278, 0.0732, 0.5943], ["O", 0.079, 0.189, 0.5271], ["Nd", 0.1692, 0.3796, 0.518], ["Nd", 0.8921, 0.1437, 0.5099], ["O", 0.6121, 0.5927, 0.4404], ["O", 0.7731, 0.9618, 0.9488], ["O", 0.217, 0.3751, 0.7088], ["Nd", 0.9424, 0.364, 0.8035], ["O", 0.5417, 0.7304, 0.5339], ["B", 0.8646, 0.6103, 0.7515], ["Nd", 0.7605, 0.9176, 0.693], ["O", 0.7517, 0.3143, 0.6828], ["O", 0.4451, 0.7072, 0.717], ["O", 0.6251, 0.805, 0.7349], ["N", 0.2884, 0.2208, 0.474], ["O", 0.6056, 0.7355, 0.67], ["O", 0.4912, 0.1812, 0.5455], ["Nd", 0.5273, 0.266, 0.4846], ["Nd", 0.6449, 0.4823, 0.8452], ["B", 0.1435, 0.3086, 0.7338], ["Nd", 0.6465, 0.1656, 0.7812], ["B", 0.2059, 0.7727, 0.8596], ["O", 0.6298, 0.9753, 0.8111], ["O", 0.9494, 0.0974, 0.8769], ["O", 0.7019, 0.0931, 0.7199], ["O", 0.2523, 0.9843, 0.7774], ["B", 0.0531, 0.137, 0.8598], ["O", 0.8484, 0.2064, 0.7773], ["Nd", 0.4489, 0.4546, 0.7622], ["Nd", 0.8888, 0.1909, 0.7082], ["O", 0.7001, 0.562, 0.962], ["Nd", 0.231, 0.2432, 0.9406], ["N", 0.0276, 0.2519, 0.9437], ["N", 0.9936, 0.2923, 0.6537], ["O", 0.5785, 0.425, 0.5157], ["O", 0.8822, 0.6518, 0.5478], ["O", 0.1475, 0.0604, 0.8603], ["Nd", 0.926, 0.679, 0.84], ["Nd", 0.8355, 0.2809, 0.9052], ["B", 0.1649, 0.5541, 0.7903], ["O", 0.4847, 0.0542, 0.6426], ["O", 0.1104, 0.7719, 0.5544], ["O", 0.2893, 0.2246, 0.666], ["O", 0.8825, 0.3586, 0.4387], ["Nd", 0.3166, 0.7792, 0.7735], ["N", 0.35, 0.9134, 0.4525], ["Nd", 0.199, 0.055, 0.4991], ["O", 0.1194, 0.7879, 0.7521], ["Nd", 0.1292, 0.2347, 0.6095], ["O", 0.2066, 0.0401, 0.9569], ["O", 0.319, 0.2875, 0.565], ["O", 0.0582, 0.4922, 0.4698], ["Nd", 0.9735, 0.7778, 0.5055], ["O", 0.2826, 0.7, 0.8395], ["Nd", 0.509, 0.4057, 0.5823], ["O", 0.4593, 0.8646, 0.8213], ["O", 0.9155, 0.6341, 0.7185], ["Nd", 0.816, 0.3436, 0.6182], ["Nd", 0.5059, 0.4821, 0.9439], ["Nd", 0.5265, 0.1828, 0.8992], ["O", 0.029, 0.044, 0.4556], ["O", 0.7884, 0.7273, 0.469], ["O", 0.0515, 0.3946, 0.5724], ["O", 0.8933, 0.817, 0.6443], ["O", 0.8601, 0.8503, 0.8078], ["O", 0.8959, 0.5363, 0.6327], ["Nd", 0.5737, 0.213, 0.6811], ["Nd", 0.7771, 0.974, 0.8622], ["O", 0.376, 0.88, 0.9798], ["Nd", 0.0648, 0.9201, 0.9093], ["O", 0.7724, 0.0475, 0.6419], ["O", 0.3441, 0.7972, 0.5979], ["O", 0.2548, 0.8961, 0.6812], ["O", 0.2315, 0.5505, 0.5466], ["Nd", 0.0246, 0.4798, 0.6817], ["O", 0.619, 0.1276, 0.9761], ["O", 0.463, 0.0743, 0.8391], ["O", 0.8455, 0.3688, 0.9779], ["O", 0.18, 0.2062, 0.7505], ["O", 0.6191, 0.8674, 0.8892], ["O", 0.5106, 0.7041, 0.9512], ["O", 0.1007, 0.0328, 0.6159], ["O", 0.4348, 0.5408, 0.6192], ["O", 0.172, 0.7656, 0.4728], ["O", 0.4433, 0.2722, 0.9608], ["Nd", 0.9177, 0.9721, 0.5983], ["O", 0.3322, 0.3661, 0.8072], ["O", 0.6164, 0.3619, 0.9048], ["O", 0.4548, 0.5508, 0.8847], ["O", 0.7296, 0.6607, 0.8646], ["O", 0.1428, 0.6318, 0.6527], ["O", 0.6153, 0.2694, 0.6157], ["O", 0.9634, 0.7942, 0.9603], ["O", 0.5977, 0.3589, 0.7933], ["B", 0.5142, 0.9724, 0.8247], ["Nd", 0.0345, 0.9362, 0.7815], ["Nd", 0.0668, 0.8099, 0.6868], ["Nd", 0.6584, 0.7582, 0.7992], ["B", 0.3149, 0.3217, 0.6884], ["Nd", 0.747, 0.7556, 0.928], ["O", 0.6871, 0.5186, 0.5832], ["N", 0.4209, 0.3952, 0.4389], ["Nd", 0.4449, 0.7589, 0.8843], ["Nd", 0.2806, 0.1658, 0.8172], ["O", 0.4665, 0.1561, 0.7437], ["O", 0.896, 0.8269, 0.889], ["Nd", 0.0498, 0.5942, 0.5862], ["O", 0.3121, 0.077, 0.5572], ["O", 0.1243, 0.6233, 0.9806], ["O", 0.9314, 0.959, 0.5281], ["O", 0.5232, 0.6075, 0.8016], ["N", 0.8156, 0.5852, 0.7857], ["Nd", 0.6984, 0.5871, 0.5197], ["N", 0.0926, 0.5269, 0.8193], ["Nd", 0.2971, 0.7253, 0.5367], ["O", 0.2504, 0.5754, 0.7662], ["O", 0.7034, 0.158, 0.8734], ["Nd", 0.3529, 0.6743, 0.652]]}, "definitions": "The barrier for holes is the channel's valence edge less the insulator's, and that for electrons is the insulator's conduction edge less the channel's. By our own rule, the glass's valence edge passes over one filled level for every 20 anions, which in oxides usually puts it 0.2 to 0.7 eV under the highest, and with nitrogen can put it further. Its conduction edge passes over up to as many empty levels that are spread over fewer than ten atoms.", "notes_on_the_results": {"why_null": "Most of this design's stacks have no gap, so charge can cross their interfaces and pin the line-up. The mean barriers are left null, as are those of each stack with no gap."}, "run_times": ["r²SCAN and HSE06 on the channel's crystal in our DFT code (8 atoms): 44 s on 16 vCPUs (Intel Xeon).", "melt, quench and vibrations of the glass with PET-MAD, 6 runs (97 atoms): 2,103 to 2,164 s each on 4 vCPUs (AMD EPYC).", "r²SCAN relaxation of the glass in our DFT code, 6 runs (97 atoms): 288 to 795 s each on 16 vCPUs (AMD EPYC).", "levels of the glass in our DFT code, once with HSE06 and twice with dielectric-dependent PBE0, 6 runs (97 atoms): 206 to 403 s each on 16 vCPUs (AMD EPYC, Intel Xeon).", "melt and quench of the insulator on the channel with PET-MAD, 10 runs (225 atoms): 506 to 1,384 s each on 16 vCPUs (AMD EPYC, Intel Xeon).", "r²SCAN relaxation of the stack in our DFT code, 10 runs (225 atoms): 424 to 738 s each on 16 vCPUs (AMD EPYC)."]}